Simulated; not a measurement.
{"formula": "Cs3GeAsSe5", "space_group": "P2_1/c", "property": "refractive index and optical absorption", "method": {"name": "r²SCAN+rVV10 by independent particles, moved to HSE06's gap, without excitons, local fields, phonons or spin–orbit coupling", "program": "dft", "known_error": "In our tests on 54 crystals with direct gaps over 1.2 eV, it missed the refractive index measured below the gap by 3% on average, while Abbe numbers were about a quarter too high, and absorption near the edge was often only half the measured."}, "notes": ["Local fields, which are strong in a molecule or a molecular ion, would lower the index most along its bonds, and can halve the birefringence.", "The onsets share the error of HSE06's gap. In our tests on 150 semiconductors to which it gave 1 to 4 eV, HSE06 missed the measured gap by 0.3 eV on average, and was up to about 1 eV too narrow in ionic ones.", "Coordinates of k are in the reciprocal axes of the conventional cell.", "The remaining notes are on the crystal's structure and ground state.", "The gap in r²SCAN+rVV10 is typically 20 to 30% too narrow, by our tests."], "structure": {"cell": {"a": 7.505, "b": 9.665, "c": 19.878, "beta": 103.14}, "sites": [["Cs", "4e", 0.0911, 0.1905, 0.4583], ["Cs", "4e", 0.1644, 0.0571, 0.2402], ["Cs", "4e", 0.3878, 0.7117, 0.4141], ["Ge", "4e", 0.4182, 0.71, 0.6281], ["As", "4e", 0.3316, 0.0459, 0.7024], ["Se", "4e", 0.0572, 0.1259, 0.6361], ["Se", "4e", 0.2378, 0.539, 0.5671], ["Se", "4e", 0.2829, 0.1149, 0.8183], ["Se", "4e", 0.2896, 0.7032, 0.223], ["Se", "4e", 0.4654, 0.5901, 0.0711]], "relaxed_in": "r²SCAN+rVV10", "starting_structure": "a calculated one from the Materials Project"}, "values": {"refractive_index_at_long_wavelengths": 2.26, "electronic_permittivity": 5.11, "refractive_index_at_589_nm": 2.45, "refractive_index_at_589_nm_by_polarisation": {"at 4° from a": 2.29, "along b": 2.51, "nearly perpendicular to the ab plane": 2.54}, "birefringence_at_long_wavelengths": 0.176, "birefringence_at_589_nm": 0.254, "abbe_number": 7.1, "onset_of_direct_absorption_at_1_per_μm_eV": 2.79, "onset_above_band_gap_eV": 0.05, "onset_of_direct_absorption_at_10_per_μm_eV": 3.05, "direct_absorption_at_589_nm_per_μm": 0, "efficiency_of_an_ideal_solar_cell_0.5_μm_thick_by_direct_absorption_percent": 7.1}, "ground_state": {"method": "r²SCAN+rVV10", "program": "dft", "energy_above_hull_meV_per_atom": 0, "magnetic_order": "none"}, "notes_on_the_results": {"notes": ["Every transition is moved up by 0.56 eV, which makes the least direct gap 2.77 eV, as in HSE06. The band gap in HSE06 is 2.74 eV, and without phonons nothing is absorbed between the two.", "The transition across r²SCAN+rVV10's least direct gap, at a point near k = (0.16, 0.03, −0.28), is weak: its Kane energy 2|p|²/m is 0.40 eV, as a mean over polarisations. That is summed over the 2 transitions within about 0.03 eV of the lowest. The first transition at that point whose mean Kane energy is 1 eV or more lies 0.60 eV higher.", "Some polarisation reaches 1 per μm at 2.77 eV, and at 2.87 eV all of them do, a spread of 0.10 eV. The first polarisation lies nearly perpendicular to the ab plane and the last at 4° from a, 89° apart.", "Up to 10 eV, the mean ε₂, smoothed by 0.1 eV, has peaks of 5.0 at 4.0 eV, 6.2 at 7.0 eV and 6.2 at 7.7 eV.", "Sunlight (AM1.5G) offers 3.6 mA/cm² above the band gap of 2.74 eV, of which a film 500 nm thick on a mirror, with no reflection at its front, absorbs 3.1. With only the radiative loss of a perfect absorber with that gap, a film's efficiency would be 7.1%.", "Spin–orbit coupling, which is left out, narrows the band gap by 0.06 eV, and may move the onsets by as much. The Abbe number would be lower, with the edge so near to blue light."]}, "run_times": {"this_property": ["HSE06 single point with band energies (40 atoms, 4 k-points, bands at 9 k-points): 2.2 min on 32 vCPUs (Intel Xeon).", "r²SCAN+rVV10 single point with independent-particle optics (40 atoms, 12 k-points, 6-point k-mesh for the optics, 510 bands, k·p interpolation between the k-points): 2.9 min on 16 vCPUs (Intel Xeon).", "r²SCAN+rVV10 single point with independent-particle optics (40 atoms, 12 k-points, 1 k-point for the optics, 80 empty bands): 41 s on 16 vCPUs (AMD EPYC).", "Together these used 2.1 vCPU-hours."]}}